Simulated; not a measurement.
{"formula": "Pt3In7", "space_group": "Im-3m", "property": "vacancy", "of": {"defect": "Pt vacancy", "charge": 0}, "method": {"name": "r²SCAN supercell, relaxed in a fixed cell", "program": "dft", "known_error": "In 25 pure metals the vacancy's energy was 0.3 eV from the measured one on average and up to 1.1 eV off; no alloy or metallic compound was checked, and of magnetic compounds only two oxides, whose O vacancies were 0.3 and 0.9 eV too high."}, "notes": ["It is in a supercell of 60 atoms that repeats every 9.5 Å.", "In the compound the chemical potential of Pt is at most its element's, and wherever it is lower, the vacancy costs less by as much.", "The values leave out spin–orbit coupling."], "values": {"formation_energy_with_its_atom_put_in_its_element_eV": 2.16, "the_same_with_no_atom_moved_eV": 2.25, "element_as": "fcc Pt (space group Fm-3m)", "change_of_net_moment_muB": 0.0}, "structure": {"cell": {"a": 9.506}, "sites": [["Pt", "12e", 0.3455, 0, 0], ["In", "12d", 0.25, 0, 0.5], ["In", "16f", 0.1626, 0.1626, 0.1626]], "relaxed_in": "r²SCAN", "starting_structure": "a measured one from the Crystallography Open Database"}, "ground_state": {"method": "r²SCAN", "program": "dft", "energy_above_hull_meV_per_atom": 12, "magnetic_order": "none"}, "notes_on_the_results": {"notes": ["Relaxing moves the nearest atoms: 8 In by 0.05 Å inwards on average; 1 Pt by 0.07 Å inwards.", "A learned potential (PET-OMat) gave DFT its first guess, and found no other low minimum by pushing the atoms around this vacancy."]}, "run_times": {"this_property": ["The learned potential PET-OMat, relaxations of a supercell with a vacancy (59 atoms, 1 defect position): 32 s on 16 vCPUs (Intel Xeon).", "r²SCAN relaxation in a fixed cell, 2 runs (16 k-points, 4 steps): 35 s (59 atoms) and 36 s (60 atoms) on 16 vCPUs (AMD EPYC).", "r²SCAN single point, 5 runs: from 24 s (59 atoms, 16 k-points) to 2.0 min (20 atoms, 441 k-points) on 16 vCPUs (AMD EPYC), summing to 5.7 min.", "r²SCAN single point (20 atoms, 48 k-points): 19 s on 4 vCPUs (AMD EPYC).", "Together these used 2.0 vCPU-hours.", "Its runs, timed or not, include those on the perfect crystal, but not any shared ones behind its element's energy."]}}